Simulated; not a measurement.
{"formula": "Ag14InAl", "space_group": "Amm2", "property": "relaxed structure and formation energy", "method": {"name": "r²SCAN", "program": "dft", "known_error": "On alloys and other crystals with few anions or none in our tests, it missed measured formation enthalpies by 0.05 eV per atom and volumes by 1.5% on average. Its competing phases and elements may have used any of our builds. Put on one zero, their energies agreed within 0.13 meV per atom in nine of ten, but about one magnetic run in fifty ended in another state."}, "notes": ["The hull is built from a list of measured and predicted phases of these elements, in the same method. Most of those were relaxed by a learned potential and then loosely by DFT, which in a few left the potential's cell as it was.", "In our tests the cohesive energies of 22 transition metals missed by 0.4 eV per atom on average, and a compound carries its elements' errors in proportion.", "The states at the Fermi level are averaged over about 0.1 eV.", "A label such as Ag1 counts that element's sites, in the structure's order.", "The formation energy is relative to fcc Ag, tetragonal In and fcc Al.", "Our list of phases has no other structure of this formula, so none was compared."], "values": {"formation_energy_eV_per_atom": -0.008, "energy_above_hull_meV_per_atom": 27, "cohesive_energy_eV_per_atom": 2.89, "band_gap_eV": 0.0, "states_at_fermi_level_per_eV_per_atom": 0.27, "unenhanced_sommerfeld_coefficient_mJ_per_K2_per_mol_of_atoms": 0.65, "density_g_per_cm3": 9.83, "volume_Å3_per_atom": 17.45, "magnetic_order": "none", "dimensions_of_bonding": 3, "is_polar": true, "nearest_neighbours_Å": {"Ag–Ag": 2.87, "Ag–Al": 2.89, "Ag–In": 2.9}, "neighbours": {"Ag1, Ag2 and Ag5": "12 Ag at 2.87 to 2.95 Å [anticuboctahedron]", "Ag3": "11 Ag at 2.87 to 2.94 Å and 1 In at 2.96 Å [cuboctahedron]", "Ag4": "11 Ag at 2.88 to 2.93 Å and 1 Al at 2.90 Å [cuboctahedron]", "Ag6": "8 Ag at 2.90 to 2.95 Å, 2 In at 2.90 and 2.91 Å and 2 Al at 2.90 and 2.91 Å [anticuboctahedron]", "Ag7": "10 Ag at 2.88 to 2.97 Å, 1 Al at 2.89 Å and 1 In at 2.91 Å [cuboctahedron]", "In": "10 Ag (2 at 2.90, 6 at 2.91 and 2 at 2.96 Å) and 2 Al at 2.93 Å [anticuboctahedron]", "Al": "10 Ag (4 at 2.89, 4 at 2.90 and 2 at 2.91 Å) and 2 In at 2.93 Å [anticuboctahedron]"}, "lowest_mixture_of_other_formulas": [{"formula": "Ag7In", "space_group": "Fm-3m", "share_of_atoms": 0.5, "formation_energy_eV_per_atom": -0.032, "structure_is_from": "Alexandria"}, {"formula": "Ag4Al", "space_group": "P2_13", "share_of_atoms": 0.312, "formation_energy_eV_per_atom": -0.062, "structure_is_by_analogy": true}, {"formula": "Ag", "share_of_atoms": 0.188}], "energy_above_that_mixture_meV_per_atom": 27}, "structure": {"cell": {"a": 9.493, "b": 5.864, "c": 10.03}, "sites": [["Ag", "2a", 0, 0, 0], ["Ag", "2a", 0, 0, 0.5004], ["Ag", "4c", 0.245, 0, 0.1685], ["Ag", "4c", 0.2518, 0, 0.6701], ["Ag", "4d", 0, 0.2484, 0.7505], ["Ag", "4e", 0.5, 0.2486, 0.0881], ["Ag", "8f", 0.2502, 0.2464, 0.9188], ["In", "2b", 0.5, 0, 0.3379], ["Al", "2b", 0.5, 0, 0.838]], "relaxed_in": "r²SCAN", "before_relaxation": {"source": "a calculated one from the Alexandria database", "space_group": "Amm2", "cell": {"a": 9.536, "b": 6.211, "c": 9.779}, "sites": [["Ag", "2a", 0, 0, 0], ["Ag", "2a", 0, 0, 0.4953], ["Ag", "4c", 0.2446, 0, 0.181], ["Ag", "4c", 0.2515, 0, 0.6759], ["Ag", "4d", 0, 0.2446, 0.7483], ["Ag", "4e", 0.5, 0.2454, 0.1137], ["Ag", "8f", 0.252, 0.2411, 0.9276], ["In", "2b", 0.5, 0, 0.3664], ["Al", "2b", 0.5, 0, 0.8627]]}}, "notes_on_the_results": {"notes": ["DFT reaches this structure both by itself and after a learned potential has taken the relaxation's first steps. No distortion of lower symmetry was looked for, except any that an order of spins or orbitals brings, so the crystal may be unstable against one.", "No lower state came from starting with parallel spins."]}, "run_times": {"relaxation_and_ground_state": ["The learned potential PET-MAD, first guess at the structure, which DFT may not use (16 atoms): 17 s on 4 vCPUs (AMD EPYC).", "r²SCAN single point, 3 runs (16 atoms): from 44 s (120 k-points, light settings) to 55 s (32 k-points, spin-polarised) on 4 vCPUs (Intel Xeon), summing to 2.4 min.", "r²SCAN single point, 3 runs (16 atoms): from 37 s (120 k-points, spin-polarised, light settings) to 52 s (864 k-points) on 16 vCPUs (Intel Xeon), summing to 2.3 min.", "r²SCAN relaxation, 3 runs (16 atoms): from 11 s (48 k-points, 5 steps) to 93 s (864 k-points, 6 steps) on 16 vCPUs, summing to 1.9 min.", "r²SCAN single point with band energies (16 atoms, 180 k-points, bands at 154 k-points): 36 s on 16 vCPUs (Intel Xeon).", "Together these used 88 vCPU-minutes."]}}